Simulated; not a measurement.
{"formula": "Rb2CdSiO4", "space_group": "C222_1", "property": "Bader charges", "method": {"name": "r²SCAN, with Bader's analysis of the density", "program": "our DFT code", "known_error": "In our tests on over 100 crystals, our DFT code's and VASP's mean charges of an element differed by 0.01 e in the median, and by about 0.3 e at most, in perchlorates, where our DFT code's match a calculation with all the electrons."}, "notes": ["A Bader charge is not an oxidation state: in a salt it's usually smaller, and in an alloy it also counts how the atoms share the space.", "Our own script averages the atoms' charges, and gives any maximum of the density on a bond between two like atoms of a non-metal or metalloid to those atoms.", "The remaining notes are on the crystal's structure and ground state.", "The gap in r²SCAN is typically 20 to 30% too narrow, by our tests."], "structure": {"cell": {"a": 10.968, "b": 11.45, "c": 16.721}, "sites": [["Rb", "4a", 0.0399, 0, 0], ["Rb", "4a", 0.4437, 0, 0], ["Rb", "8c", 0.0093, 0.2515, 0.3591], ["Rb", "8c", 0.1986, 0.2515, 0.7332], ["Rb", "8c", 0.2467, 0.4927, 0.8916], ["Cd", "8c", 0.0268, 0.2485, 0.9058], ["Cd", "8c", 0.2341, 0.0127, 0.8429], ["Si", "4b", 0, 0.5171, 0.25], ["Si", "4b", 0, 0.9932, 0.25], ["Si", "8c", 0.2475, 0.2357, 0.007], ["O", "8c", 0.0145, 0.4016, 0.8301], ["O", "8c", 0.0162, 0.0878, 0.8306], ["O", "8c", 0.1221, 0.0752, 0.2543], ["O", "8c", 0.1206, 0.4326, 0.2592], ["O", "8c", 0.1247, 0.1918, 0.5162], ["O", "8c", 0.1333, 0.3287, 0.0084], ["O", "8c", 0.2325, 0.1387, 0.0777], ["O", "8c", 0.24, 0.1734, 0.9177]], "relaxed_in": "r²SCAN", "starting_structure": "a measured one from the Crystallography Open Database"}, "values": {"mean_charges_e": {"Rb": 0.85, "Cd": 1.3, "Si": 3.29, "O": -1.57}, "mean_basin_volumes_Å3": {"Rb": 24.1, "Cd": 15.3, "Si": 2.9, "O": 16.2}}, "ground_state": {"method": "r²SCAN", "program": "our DFT code", "energy_above_hull_meV_per_atom": 0, "magnetic_order": "none"}, "run_times": {"this_property": ["Our DFT code, r²SCAN single point with Bader charges (64 atoms, 48 k-points): 66 s on 16 vCPUs (AMD EPYC)."]}}